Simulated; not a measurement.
{"formula": "Sr2Sb2O2S3", "space_group": "C2/m", "property": "lattice thermal conductivity", "of": {"temperature_K": 300}, "method": {"name": "harmonic phonons by finite displacements in r²SCAN", "program": "Our DFT code for the forces and phonopy 4.13 for the interpolation, with our own scripts for the force constants and sums", "known_error": "In our tests of r²SCAN, 11 of 136 crystals with a measured structure had an imaginary mode, and in 7 crystals whose lowest mode was at 20i to 73i cm⁻¹, VASP's lay within 9 cm⁻¹ of it."}, "notes": ["Wavevectors q are in the reciprocal axes of the conventional cell.", "The values leave out spin–orbit coupling.", "The remaining notes are on the crystal's structure and ground state.", "The gap in r²SCAN is typically 20 to 30% too narrow, by our tests."], "caution": "Some of these results are doubtful; see the notes after them.", "structure": {"cell": {"a": 13.006, "b": 3.904, "c": 9.479, "beta": 124.6}, "sites": [["Sr", "4i", 0.0933, 0, 0.3881], ["Sb", "4i", 0.3079, 0, 0.8576], ["O", "4i", 0.3151, 0, 0.6581], ["S", "2a", 0, 0, 0], ["S", "4i", 0.3661, 0, 0.2988]], "relaxed_in": "r²SCAN", "starting_structure": "a calculated one, made by putting other elements into a structure from the Materials Project or the Crystallography Open Database and relaxing it with the learned potential PET-OMat"}, "values": {"conductivity_W_per_m_K": null}, "ground_state": {"method": "r²SCAN", "program": "our DFT code", "energy_above_hull_meV_per_atom": 5, "magnetic_order": "none"}, "notes_on_the_results": {"notes": ["No conductivity was calculated, since the Boltzmann equation needs every phonon to be real.", "There are imaginary modes at 6 of the 6 wavevectors that were calculated. The lowest calculated mode is 99i cm⁻¹ at q = (1, 0, 1/2). It has 69% of its kinetic energy on S and 30% on Sb, and moves the atoms mostly along b. S moves furthest. So the crystal would distort at 0 K, unless zero-point motion prevents it. Heat can make such a structure stable, which harmonic phonons can't show."]}, "run_times": {"this_property": ["Our DFT code, r²SCAN single point, 21 runs (9 atoms, 128 k-points): 19 to 31 s each on 4 vCPUs (AMD EPYC), summing to 8.9 min.", "Our DFT code, r²SCAN single point, 60 runs (18 atoms, 64 k-points): 10 to 20 s each on 16 vCPUs (AMD EPYC), summing to 14 min.", "Our DFT code, r²SCAN DFPT permittivity and Born charges with their ground state (9 atoms, 120 k-points, further k-points of its own for the field's response): 42 s on 16 vCPUs (AMD EPYC).", "phonopy, phonon spectrum and thermal properties from given force constants (9 atoms): 3 s on 4 vCPUs (Intel Xeon).", "phonopy, phonon density of states from given force constants (9 atoms): 2 s on 4 vCPUs (Intel Xeon).", "Together these used 4.4 vCPU-hours."]}}